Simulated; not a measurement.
{"formula": "AgAl3As2Se2", "space_group": "P-4m2", "property": "point defect", "of": {"defect": "F on Se's site"}, "method": {"name": "r²SCAN supercell at one k-point, searched from several starting structures in PBEsol, corrected for its size, and set against HSE06's band edges", "program": "VASP 6.6.1, with our DFT code for the band edges and the permittivity, and pydefect 0.10.1 for the correction", "known_error": "Twenty donors' levels were 0.15 eV from measured ones on average, but the seven deeper than 0.1 eV were 0.4 off and the worst 1.4; formation energies were 0.5 eV off for Schottky and Frenkel pairs, nearly all in halides, and a like calculation of neutral oxygen vacancies was 0.8 eV off."}, "notes": ["Charges from +1 to −1 were calculated, in a supercell of 64 atoms whose images lie 11.3 Å apart. There, at one mean-value k-point, away from Γ, VASP relaxed eleven defect structures with PBEsol, and then, with r²SCAN, the best at each charge that the defect held. A relaxation stops, often at its first step in the second functional, once it is predicted to gain under 4 meV more in the first or 8 meV in the second, and that gain is counted. One that runs out of steps may have up to 50 meV left. The size correction (after Kumagai and Oba) uses a static permittivity of 8.9 to 9.4 by axis.", "F₂ is taken as no richer than at 1000 K and 1 bar, and all else is at 0 K.", "Only the nearest neighbours are listed, so longer bonds may be left out.", "The remaining notes are on the crystal's structure and ground state.", "r²SCAN puts Cu's and Ag's filled d levels too high, so such a compound's gap is typically 0.6 to 1.1 eV too narrow, and can close."], "structure": {"cell": {"a": 3.989, "c": 11.963}, "sites": [["Ag", "1a", 0, 0, 0], ["Al", "1d", 0, 0, 0.5], ["Al", "2f", 0.5, 0.5, 0.2622], ["As", "2g", 0, 0.5, 0.3806], ["Se", "2g", 0, 0.5, 0.8536]], "relaxed_in": "r²SCAN", "starting_structure": "a calculated one, made by putting other elements into a structure from the Materials Project or the Crystallography Open Database and relaxing it with the learned potential PET-OMat"}, "values": {"host_band_gap_eV": 2.06, "stable_charges": [1, -1], "transition_levels": [{"charges": "+1/-1", "above_valence_band_eV": 0.91, "below_conduction_band_eV": 1.16}], "formation_energy_with_fermi_level_at_valence_band_top_eV": {"+1": 1.1, "-1": 2.92}, "formation_energy_with_fermi_level_in_mid_gap_eV": 1.89, "growth_for_these_energies": {"favours_the_defect": "most", "chemical_potentials_from_elements_at_0_K_eV": {"F": -4.77, "Se": -0.9}, "in_equilibrium_with": ["the phases into which the crystal would decompose, in its place", "elemental Ag", "solid AgAlSe₂ from the Materials Project", "solid AlF₃ from the Materials Project", "solid Al₂Se₃ from the Materials Project"]}}, "ground_state": {"method": "r²SCAN", "program": "our DFT code", "energy_above_hull_meV_per_atom": 18, "magnetic_order": "none"}, "notes_on_the_results": {"notes": ["Aligned by the mean electrostatic potential, HSE06's valence-band top lies 0.34 eV below r²SCAN's, and its conduction-band bottom 0.07 eV above r²SCAN's, whose gap is 1.64 eV with the supercell's settings. Unless it is said below, a deep level stays put while those edges move, so its depth changes by that edge's shift.", "The level (+1/−1) takes more than one electron at once (negative U), and there the charge 0 lies 0.77 eV higher by a hydrogen-like estimate.", "At a charge of +1, it has 2 Al at 1.90 Å, where Se had 2 Al at 2.43 Å and 2 Ag at 2.65 Å (of which 2 Ag are now 4.12 to 4.17 Å away), and lies 0.9 Å off the site, and 2 Ag atoms have moved 0.8 Å away from the defect's site. At a charge of −1, it has 1 Al at 1.68 Å and 2 Ag at 2.75 Å, where Se had 2 Al at 2.43 Å and 2 Ag at 2.65 Å (of which 1 Al is now 3.30 Å away), and lies 1.1 Å off the site, and 2 Ag atoms have moved 1.4 Å off their sites.", "These energies put the crystal 18 meV per atom above its competing phases of other formulas, which is within the functional's error, so it is taken as level with them, which narrows the chemical potentials' range or fixes them."]}, "run_times": {"this_property": ["Our DFT code, r²SCAN single point (8 atoms, 50 k-points): 8 s on 4 vCPUs (AMD EPYC).", "Our DFT code, HSE06 single point with band energies (8 atoms, 50 k-points, bands at 2 k-points): 29 s on 16 vCPUs (AMD EPYC).", "Our DFT code, r²SCAN single point with band energies (8 atoms, 150 k-points, bands at 4 k-points): 11 s on 4 vCPUs (AMD EPYC).", "Our DFT code, r²SCAN DFPT Γ-point phonons, permittivity and Born charges with their ground state (8 atoms, 100 k-points, further k-points of its own for the field's response): 30 s on 16 vCPUs (AMD EPYC).", "pydefect, finite-size charge corrections, 10 runs: 2 to 3 s each on 4 vCPUs (AMD EPYC), summing to 28 s.", "Its runs, timed or not, include those on the perfect crystal, and any on an element, but not those behind its hull of competing phases."]}}